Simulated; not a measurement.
{"formula": "Ca4Al6CrO16", "space_group": "I-4", "property": "refractive index and optical absorption", "method": {"name": "r²SCAN by independent particles, moved to HSE06's gap, without excitons, local fields, phonons or spin–orbit coupling", "program": "dft", "known_error": "In our tests on 54 crystals with direct gaps over 1.2 eV, it missed the refractive index measured below the gap by 3% on average, while Abbe numbers were about a quarter too high, and absorption near the edge was often only half the measured."}, "notes": ["The chromate ion also absorbs light below this gap, by an excitation within the ion, so the gap is no edge of absorption. The onsets and the Abbe number are then too high, and the index too low.", "The onsets share the error of HSE06's gap. We have no test on chromates, and in our tests on 35 oxides of other early transition metals with wide gaps, HSE06 lay 1.0 eV above the measured edge of absorption on average.", "The remaining notes are on the crystal's structure and ground state.", "In a chromate or an alkali metal's vanadate, the gap in r²SCAN can be too wide, as four were by 15 to 23% in our tests."], "structure": {"cell": {"a": 9.233, "c": 9.385}, "sites": [["Ca", "8g", 0.2078, 0.2608, 0.0246], ["Al", "2a", 0, 0, 0], ["Al", "2b", 0, 0, 0.5], ["Al", "8g", 0.0142, 0.2482, 0.7449], ["Cr", "2c", 0, 0.5, 0.25], ["O", "8g", -0.0135, 0.6446, 0.1493], ["O", "8g", 0.0229, 0.8419, 0.9042], ["O", "8g", 0.0692, 0.1484, 0.5963], ["O", "8g", 0.1481, 0.6647, 0.7039]], "relaxed_in": "r²SCAN", "starting_structure": "a calculated one from the Materials Project"}, "values": {"refractive_index_at_long_wavelengths": 1.65, "electronic_permittivity": 2.73, "refractive_index_at_589_nm": 1.68, "birefringence_at_long_wavelengths": 0.001, "birefringence_at_589_nm": 0.002, "abbe_number": 31, "onset_of_direct_absorption_at_1_per_μm_eV": 4.44, "onset_above_band_gap_eV": 0.17, "onset_of_direct_absorption_at_10_per_μm_eV": 4.72, "direct_absorption_at_589_nm_per_μm": 0, "efficiency_of_an_ideal_solar_cell_0.5_μm_thick_by_direct_absorption_percent": 0.0}, "ground_state": {"method": "r²SCAN", "program": "dft", "energy_above_hull_meV_per_atom": 22, "magnetic_order": "none"}, "notes_on_the_results": {"notes": ["Every transition is moved up by 1.26 eV, which makes the least direct gap 4.26 eV, as in HSE06. That is also its band gap.", "The transition across r²SCAN's least direct gap, at Γ, is forbidden or nearly so: its Kane energy 2|p|²/m is under 0.01 eV. The first transition at that point whose mean Kane energy is 1 eV or more lies 2.40 eV higher.", "The polarisations' onsets lie close together: their spread, from where one reaches 1 per μm to where all do, is 0.05 eV.", "Up to 11 eV, the mean ε₂, smoothed, has 6 peaks, of which the lowest in energy and the most prominent are 2.4 at 5.0 eV, 1.6 at 6.7 eV, 2.1 at 8.1 eV and 4.1 at 10.0 eV."]}, "run_times": {"this_property": ["HSE06 single point with band energies (27 atoms, 16 k-points, bands at 2 k-points): 42 s on 16 vCPUs (AMD EPYC).", "r²SCAN single point with independent-particle optics, 2 runs (27 atoms, 45 k-points): 42 s (1 k-point for the optics, 69 empty bands) and 7.1 min (109 empty bands) on 4 vCPUs (AMD EPYC).", "Together these used 42 vCPU-minutes."]}}